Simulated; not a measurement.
{"material": "Ti₅Si₃ on c-BN(001)", "family": "contacts to nitride semiconductors", "design": {"semiconductor": "c-BN", "face": "(001)", "contact": "Ti5Si3"}, "name": "Ti₅Si₃ on c-BN(001)", "semiconductor": "c-BN", "semiconductor_face": "(001)", "contact": "Ti5Si3", "contact_structure": "Mn₅Si₃ type", "contact_space_group": "P6_3/mcm", "spin": "none, so any magnetic order is left out", "terminating_element": null, "segregated_element": null, "method": "Periodic cells of alternating semiconductor and contact, each with two interfaces and its own orientation of the contact, which takes the strain. The learned potential PET-MAD chose each cell's endings and arrangement. Our DFT code then relaxed all but the semiconductor's middle in r²SCAN (PAW, 480 eV). A barrier joins r²SCAN's Fermi level to the bulk's HSE06 band edges through the electrostatic potential in that middle, with spin–orbit coupling in the valence edge. It and the interface energy are means of the cell's two interfaces. The interface energy is against the bulk semiconductor and the strained contact, whose strain energy is the learned potential's, at the chemical potentials given, which are in the middle of any range that is left free, and against the pure element for any added atoms. That with no reservoir has each cell at the potentials that favour it least, of those that the two crystals allow. A relaxation has settled once its forces are under 0.12 eV/Å and the next step promises under 0.03 eV, or once they are under 0.35 eV/Å and two steps have gained under 0.03 eV.", "check_against_measurements": {"summary": "This method failed its comparison with measurements on such contacts. Against published electron barriers of 13 contacts on GaN and AlN, it was 1.16 eV off (root mean square), though studies of n-type and p-type layers differ by more than that among themselves. Within one study, the difference between two contacts was 1.00 eV off, which is worse than the 0.42 eV of predicting none. AlGaN₂, BN, most compounds and interface energies are unchecked. That comparison came before the search was made to favour stoichiometric faces, and a rerun of most of its cases was still worse than predicting none. The calculated gaps of GaN and AlN are 3.15 and 5.61 eV, against a measured 3.43 (Liu et al., MRS Proceedings) and 6.02 (Physical Review B 82, 075208, 2010). So these values are this method's, and aren't known to be a real contact's.", "properties": {}}, "notes": ["with one cell, the barrier is that of the arrangement found, and another search could give a different one", "every interface is clean and at 0 K; the search lets the outer 3 to 4 Å of each crystal mix, which for a reactive metal can take up most or all of the contact, as that may be only 11 Å thick", "the search is short and can miss the lowest arrangement, and the barriers have no image lowering or band bending", "the k-mesh is shifted to leave out the zone's centre, so states at a band's very edge aren't sampled; a negative barrier means that the Fermi level lies in the band, and its size is rough", "VASP supplied the band edges' small steps from the k-mesh to the true extrema, and the spin–orbit shift", "in choosing the cells, any more or less N than a stoichiometric face has was priced at whichever end of the semiconductor's range of chemical potentials favours it least"], "electron_barrier_eV": 2.86, "hole_barrier_eV": 2.92, "hse06_band_gap_eV": 5.78, "interface_energy_J_per_m2": 3.64, "interface_energy_with_no_reservoir_J_per_m2": 4.09, "values_are": "means over the cells", "cells_without_a_result": 0, "barrier_standard_error_eV": 0.27, "barrier_standard_error_is": "from the 0.27 eV by which such a contact's cells usually scatter", "chemical_potentials_against_the_elements_eV": {"B": -1.32, "N": -1.32, "Ti": -0.65, "Si": -1.08}, "cells": [{"contact_face": "(10-10)", "contact_strains_percent": [2.9, -0.0], "area_angstrom2": 39.2, "formula": "B60N61Si16Ti28", "electron_barrier_eV": 2.86, "hole_barrier_eV": 2.92, "interface_energy_J_per_m2": 3.64, "k_mesh": [6, 4, 1], "largest_force_eV_per_angstrom": 0.343, "relaxation_settled": true, "thickest_mixed_layer_angstrom": 0.0, "contact_atoms": 44, "contact_atoms_over_3.6_angstrom_from_the_semiconductors": 28, "structure_from_the_learned_potential": {"lattice_angstrom": [[5.11, 0.0, 0.0], [0.0, 7.665, 0.0], [2.497, -2.447, 36.166]], "species": ["Ti", "Ti", "Ti", "Ti", "Si", "Si", "Si", "Si", "Ti", "Ti", "Ti", "Ti", "N", "N", "N", "B", "B", "B", "B", "B", "B", "N", "N", "N", "N", "N", "N", "B", "B", "B", "B", "B", "B", "N", "N", "N", "N", "N", "N", "B", "B", "B", "B", "B", "B", "N", "N", "N", "N", "N", "N", "B", "B", "B", "B", "B", "B", "N", "N", "N", "N", "N", "N", "B", "B", "B", "B", "B", "B", "N", "N", "N", "N", "N", "N", "B", "B", "B", "B", "B", "B", "N", "N", "N", "N", "N", "N", "B", "B", "B", "B", "B", "B", "N", "N", "N", "N", "N", "N", "B", "B", "B", "B", "B", "B", "N", "N", "N", "N", "N", "N", "B", "B", "B", "B", "B", "B", "N", "N", "N", "N", "N", "N", "B", "B", "B", "B", "B", "B", "N", "N", "N", "N", "Ti", "Ti", "Ti", "Ti", "Si", "Si", "Si", "Si", "Ti", "Ti", "Ti", "Ti", "Si", "Si", "Ti", "Ti", "Ti", "Ti", "Ti", "Ti", "Si", "Si", "Si", "Si", "Ti", "Ti", "Ti", "Ti", "Si", "Si", "Ti", "Ti"], "cartesian_positions_angstrom": [[1.332, 1.466, -12.279], [3.9, 7.227, -12.281], [0.055, 4.318, -11.765], [2.606, 4.313, -11.696], [1.345, 6.679, -11.45], [3.885, 1.99, -11.402], [3.832, 5.816, -9.976], [1.329, 2.797, -9.83], [0.043, 0.525, -9.666], [2.61, 0.475, -9.663], [1.264, 5.434, -9.183], [3.865, 3.353, -9.156], [4.606, 5.009, -8.445], [1.282, 7.519, -8.136], [3.848, 0.07, -8.107], [2.562, 7.645, -7.272], [0.004, 7.654, -7.259], [0.198, 5.114, -7.144], [2.895, 2.567, -7.134], [4.778, 2.57, -7.106], [2.162, 5.105, -7.076], [2.547, 1.285, -6.342], [0.008, 1.288, -6.336], [2.567, 6.368, -6.332], [2.543, 3.836, -6.321], [0.018, 3.822, -6.296], [0.003, 6.402, -6.298], [1.279, 1.296, -5.419], [3.833, 6.376, -5.412], [3.832, 1.268, -5.397], [1.27, 6.402, -5.388], [3.827, 3.852, -5.383], [1.271, 3.799, -5.379], [1.277, 0.005, -4.521], [3.831, 7.664, -4.519], [3.829, 2.556, -4.51], [1.276, 2.548, -4.501], [1.275, 5.107, -4.51], [3.829, 5.111, -4.506], [2.554, 0.004, -3.612], [2.552, 2.552, -3.595], [2.551, 5.111, -3.598], [5.11, 0.004, -3.608], [5.109, 2.552, -3.593], [5.109, 5.111, -3.599], [2.555, 1.278, -2.71], [2.555, 3.832, -2.71], [2.555, 6.387, -2.71], [5.11, 1.278, -2.71], [5.11, 3.832, -2.71], [5.11, 6.387, -2.71], [3.832, 6.387, -1.807], [3.832, 1.278, -1.807], [3.832, 3.832, -1.807], [1.278, 6.387, -1.807], [1.278, 1.278, -1.807], [1.278, 3.832, -1.807], [3.832, 7.665, -0.903], [3.832, 2.555, -0.903], [3.832, 5.11, -0.903], [1.278, 7.665, -0.903], [1.278, 2.555, -0.903], [1.278, 5.11, -0.903], [0.0, 5.11, 0.0], [0.0, 0.0, 0.0], [0.0, 2.555, 0.0], [2.555, 5.11, 0.0], [2.555, 0.0, 0.0], [2.555, 2.555, 0.0], [0.0, 6.387, 0.903], [0.0, 1.278, 0.903], [0.0, 3.832, 0.903], [2.555, 6.387, 0.903], [2.555, 1.278, 0.903], [2.555, 3.832, 0.903], [1.278, 3.832, 1.807], [1.278, 6.387, 1.807], [1.278, 1.278, 1.807], [3.832, 3.832, 1.807], [3.832, 6.387, 1.807], [3.832, 1.278, 1.807], [1.278, 5.11, 2.71], [1.278, 7.665, 2.71], [1.278, 2.555, 2.71], [3.832, 5.11, 2.71], [3.832, 7.665, 2.71], [3.832, 2.555, 2.71], [2.558, 2.553, 3.605], [2.558, 5.112, 3.605], [2.556, -0.002, 3.605], [-0.002, 2.551, 3.607], [-0.002, 5.115, 3.605], [0.001, -0.001, 3.61], [2.551, 3.832, 4.504], [5.106, 3.834, 4.503], [2.557, 1.271, 4.513], [2.562, 6.391, 4.51], [5.105, 6.391, 4.514], [5.107, 1.272, 4.516], [3.829, 3.831, 5.393], [1.275, 3.833, 5.394], [1.278, 1.278, 5.406], [1.28, 6.388, 5.401], [3.834, 6.396, 5.416], [3.833, 1.264, 5.417], [1.276, 2.562, 6.299], [3.829, 5.116, 6.299], [1.272, 5.105, 6.301], [3.83, 2.547, 6.301], [1.279, 7.662, 6.318], [3.832, 7.66, 6.355], [2.56, 2.572, 7.181], [5.102, 2.573, 7.177], [2.563, 5.092, 7.182], [5.094, 5.093, 7.183], [2.525, 7.661, 7.236], [0.032, 7.661, 7.232], [5.085, 3.833, 8.078], [2.571, 3.836, 8.083], [0.028, 1.288, 8.13], [2.534, 1.287, 8.133], [0.029, 6.37, 8.153], [2.53, 6.367, 8.156], [1.28, 1.641, 8.905], [1.272, 3.904, 8.904], [1.278, 5.948, 8.929], [3.837, 6.371, 9.031], [3.837, 1.302, 9.053], [3.831, 3.812, 9.108], [3.839, 0.07, 9.91], [3.833, 2.517, 9.911], [1.277, 2.705, 9.928], [3.836, 5.105, 9.947], [1.269, 4.676, 11.077], [3.828, 6.496, 11.313], [5.091, 1.871, 11.418], [2.572, 1.868, 11.418], [1.275, 7.144, 11.984], [3.828, 4.011, 12.266], [1.276, 3.308, 13.358], [3.834, 0.364, 13.39], [5.113, 5.658, 13.775], [2.547, 5.658, 13.777], [1.277, 0.874, 14.277], [3.829, 2.695, 14.462], [3.83, 4.838, 15.917], [1.275, 6.54, 15.9], [3.83, 7.552, 15.89], [1.273, 3.822, 15.883], [3.828, 2.811, 17.504], [1.272, 0.96, 17.436], [5.106, 5.715, 18.042], [2.553, 5.714, 18.042], [1.276, 3.402, 18.403], [3.828, 0.359, 18.402], [3.83, 4.204, 19.776], [1.277, 7.238, 19.764], [5.105, 1.885, 20.134], [2.552, 1.886, 20.143], [3.83, 6.649, 20.708], [1.273, 4.788, 20.706], [3.844, 1.041, 22.28], [1.258, 2.733, 22.285], [3.822, 3.741, 22.264], [1.28, 7.692, 22.273]]}, "structure_relaxed_in_r2scan": {"lattice_angstrom": [[5.11, 0.0, 0.0], [0.0, 7.665, 0.0], [2.53, -2.447, 36.184]], "species": ["Ti", "Ti", "Ti", "Ti", "Si", "Si", "Si", "Si", "Ti", "Ti", "Ti", "Ti", "N", "N", "N", "B", "B", "B", "B", "B", "B", "N", "N", "N", "N", "N", "N", "B", "B", "B", "B", "B", "B", "N", "N", "N", "N", "N", "N", "B", "B", "B", "B", "B", "B", "N", "N", "N", "N", "N", "N", "B", "B", "B", "B", "B", "B", "N", "N", "N", "N", "N", "N", "B", "B", "B", "B", "B", "B", "N", "N", "N", "N", "N", "N", "B", "B", "B", "B", "B", "B", "N", "N", "N", "N", "N", "N", "B", "B", "B", "B", "B", "B", "N", "N", "N", "N", "N", "N", "B", "B", "B", "B", "B", "B", "N", "N", "N", "N", "N", "N", "B", "B", "B", "B", "B", "B", "N", "N", "N", "N", "N", "N", "B", "B", "B", "B", "B", "B", "N", "N", "N", "N", "Ti", "Ti", "Ti", "Ti", "Si", "Si", "Si", "Si", "Ti", "Ti", "Ti", "Ti", "Si", "Si", "Ti", "Ti", "Ti", "Ti", "Ti", "Ti", "Si", "Si", "Si", "Si", "Ti", "Ti", "Ti", "Ti", "Si", "Si", "Ti", "Ti"], "cartesian_positions_angstrom": [[1.313, 1.422, -12.33], [3.874, 7.192, -12.28], [0.031, 4.271, -11.771], [2.583, 4.272, -11.692], [1.308, 6.655, -11.466], [3.85, 1.965, -11.392], [3.794, 5.778, -9.91], [1.301, 2.763, -9.929], [0.012, 0.524, -9.64], [2.587, 0.426, -9.648], [1.257, 5.444, -9.201], [3.837, 3.285, -9.095], [4.594, 5.004, -8.441], [1.281, 7.519, -8.126], [3.846, 0.044, -8.099], [2.562, 7.639, -7.269], [0.004, 7.644, -7.259], [0.157, 5.109, -7.156], [2.82, 2.562, -7.191], [4.843, 2.556, -7.16], [2.222, 5.096, -7.138], [2.558, 1.294, -6.352], [0.009, 1.293, -6.341], [2.555, 6.358, -6.335], [2.545, 3.824, -6.34], [0.022, 3.814, -6.312], [0.003, 6.388, -6.303], [1.284, 1.306, -5.443], [3.83, 6.367, -5.437], [3.835, 1.268, -5.419], [1.273, 6.406, -5.411], [3.828, 3.849, -5.41], [1.273, 3.794, -5.398], [1.284, 0.014, -4.523], [3.826, 7.662, -4.524], [3.829, 2.554, -4.516], [1.281, 2.55, -4.5], [1.282, 5.107, -4.515], [3.832, 5.107, -4.512], [2.553, 0.002, -3.617], [2.555, 2.552, -3.614], [2.556, 5.11, -3.612], [5.112, 0.002, -3.624], [5.108, 2.553, -3.615], [5.112, 5.108, -3.615], [2.555, 1.278, -2.71], [2.555, 3.832, -2.71], [2.555, 6.387, -2.71], [5.11, 1.278, -2.71], [5.11, 3.832, -2.71], [5.11, 6.387, -2.71], [3.832, 6.387, -1.807], [3.832, 1.278, -1.807], [3.832, 3.832, -1.807], [1.278, 6.387, -1.807], [1.278, 1.278, -1.807], [1.278, 3.832, -1.807], [3.832, 7.665, -0.903], [3.832, 2.555, -0.903], [3.832, 5.11, -0.903], [1.278, 7.665, -0.903], [1.278, 2.555, -0.903], [1.278, 5.11, -0.903], [0.0, 5.11, 0.0], [0.0, 0.0, 0.0], [0.0, 2.555, 0.0], [2.555, 5.11, 0.0], [2.555, 0.0, 0.0], [2.555, 2.555, 0.0], [0.0, 6.387, 0.903], [0.0, 1.278, 0.903], [0.0, 3.832, 0.903], [2.555, 6.387, 0.903], [2.555, 1.278, 0.903], [2.555, 3.832, 0.903], [1.278, 3.832, 1.807], [1.278, 6.387, 1.807], [1.278, 1.278, 1.807], [3.832, 3.832, 1.807], [3.832, 6.387, 1.807], [3.832, 1.278, 1.807], [1.278, 5.11, 2.71], [1.278, 7.665, 2.71], [1.278, 2.555, 2.71], [3.832, 5.11, 2.71], [3.832, 7.665, 2.71], [3.832, 2.555, 2.71], [2.555, 2.551, 3.61], [2.559, 5.117, 3.609], [2.554, 0.001, 3.614], [0.0, 2.554, 3.61], [-0.004, 5.114, 3.608], [0.001, -0.002, 3.614], [2.555, 3.836, 4.505], [5.111, 3.836, 4.509], [2.558, 1.274, 4.522], [2.558, 6.393, 4.521], [5.109, 6.389, 4.522], [5.109, 1.274, 4.518], [3.832, 3.838, 5.404], [1.279, 3.832, 5.404], [1.277, 1.276, 5.422], [1.279, 6.392, 5.423], [3.833, 6.398, 5.432], [3.835, 1.267, 5.427], [1.276, 2.564, 6.307], [3.833, 5.119, 6.312], [1.278, 5.106, 6.309], [3.833, 2.549, 6.306], [1.279, 7.664, 6.335], [3.83, 7.666, 6.362], [2.566, 2.576, 7.201], [5.098, 2.575, 7.203], [2.567, 5.098, 7.212], [5.099, 5.104, 7.211], [2.526, 7.66, 7.262], [0.029, 7.665, 7.258], [5.097, 3.838, 8.084], [2.571, 3.834, 8.088], [0.029, 1.294, 8.139], [2.533, 1.294, 8.137], [0.027, 6.374, 8.157], [2.527, 6.367, 8.161], [1.282, 1.638, 8.903], [1.278, 3.853, 8.911], [1.275, 6.015, 8.991], [3.833, 6.384, 9.047], [3.835, 1.307, 9.08], [3.835, 3.822, 9.12], [3.833, 0.053, 9.899], [3.836, 2.533, 9.92], [1.281, 2.682, 9.95], [3.834, 5.119, 9.937], [1.283, 4.667, 11.04], [3.836, 6.484, 11.316], [5.097, 1.884, 11.422], [2.576, 1.883, 11.422], [1.279, 7.151, 11.984], [3.834, 3.97, 12.319], [1.281, 3.292, 13.384], [3.838, 0.36, 13.398], [5.122, 5.656, 13.774], [2.549, 5.657, 13.772], [1.284, 0.866, 14.328], [3.835, 2.68, 14.522], [3.832, 4.831, 15.931], [1.283, 6.521, 15.917], [3.838, 7.526, 15.904], [1.278, 3.83, 15.91], [3.837, 2.792, 17.522], [1.284, 0.924, 17.467], [5.113, 5.691, 18.063], [2.557, 5.695, 18.058], [1.288, 3.377, 18.425], [3.835, 0.34, 18.416], [3.825, 4.186, 19.797], [1.284, 7.207, 19.79], [5.112, 1.864, 20.143], [2.559, 1.859, 20.164], [3.843, 6.632, 20.713], [1.268, 4.755, 20.728], [3.873, 1.006, 22.295], [1.245, 2.704, 22.305], [3.814, 3.685, 22.276], [1.301, 7.684, 22.297]]}}], "notes_on_the_results": {"notes": ["the search could add or remove atoms at the chemical potentials given, as if from a reservoir, and the interface energy includes what that gained; had the two crystals been their only source, with pure elements left over, the same cells would give 4.09 J/m², or less if those elements reacted in turn"]}, "run_times": ["structure search with the learned potential PET-MAD (165 atoms): 1,072 s on 16 vCPUs (AMD EPYC).", "r²SCAN relaxation in our DFT code (165 atoms): 194 s on 16 vCPUs (AMD EPYC).", "r²SCAN single point in our DFT code (165 atoms): 511 s on 16 vCPUs (AMD EPYC)."]}